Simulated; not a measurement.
{"formula": "Sr3Au2Zn9", "space_group": "Immm", "property": "orbital make-up of the electronic states", "method": {"name": "r²SCAN, with Löwdin's projections of the states", "program": "our DFT code", "known_error": "In our tests on 61 crystals, our DFT code and VASP agreed within 0.05 eV on a centre and 1 point on a share nine times in ten, but another choice of orbitals often changes a share by 10 to 60% of itself, and typically moves a centre by 0.1 eV, or by 0.3 for an early metal's d and 0.7 for a metal's p."}, "notes": ["Our DFT code projects the states on free atoms' orbitals, made orthogonal by Löwdin's method, and our own script averages over energy, so counts and shares are approximate.", "A shell's centre is the mean energy of the middle 80% of its filled states, over all its element's atoms, and its marks are the means around their 10% and 90% points. Its count includes its share of the bonds, so a formally empty shell has one too.", "In our tests against measurement (in arXiv:1505.05245 and arXiv:2007.11150), r²SCAN put the d states of Zn and Cd 1.6 to 3.2 eV too high.", "Energies are from the Fermi level, and states are counted down to −12 eV, or −17 for Zn 3d. A shell may have gaps between its marks, so its centre is a mean and needn't be a level. Weight in a distant band can pull a mark far out, and the centre too.", "Densities of states are of both spins, and are converged to about 5%, except beside narrow peaks and in dips. Those at the Fermi level are averaged over about 0.1 eV, so beside a steep edge they take in its tail.", "The empty d shell of Sr is projected on for the shares, and not for the counts.", "The d shell of Sr is wide enough to take in part of the neighbours' states, so its weight at the Fermi level can be too high.", "These states are calculated without spin–orbit coupling, which would split Au 5d."], "caution": "Some of these results are doubtful; see the notes after them.", "structure": {"cell": {"a": 4.466, "b": 9.333, "c": 13.444}, "sites": [["Sr", "2a", 0, 0, 0], ["Sr", "4i", 0, 0, 0.306], ["Au", "4h", 0, 0.2181, 0.5], ["Zn", "2d", 0.5, 0, 0.5], ["Zn", "8l", 0, 0.2862, 0.1253], ["Zn", "8l", 0, 0.3524, 0.3268]], "relaxed_in": "r²SCAN", "starting_structure": "a calculated one from the Alexandria database"}, "values": {"filled_shells": {"Au 5d": {"electrons_per_atom": 9.8, "centre_eV": -4.83, "lower_mark_eV": -6.2, "upper_mark_eV": -3.8}, "Zn 3d": {"electrons_per_atom": 10.0, "centre_eV": -7.45, "lower_mark_eV": -7.8, "upper_mark_eV": -7.0}}, "states_at_the_fermi_level_per_eV_per_atom": 0.34, "mean_states_per_eV_per_atom_in_ranges_from_the_fermi_level": {"−1.5 to 0 eV": 0.37, "−0.3 to 0 eV": 0.4, "0 to 0.3 eV": 0.33, "0 to 1.5 eV": 0.39}, "shares_at_the_fermi_level_percent": {"Sr 4d": 36, "Au 5d": 2, "Zn 3d": 1, "the rest": 61}, "states_at_the_fermi_level_per_eV_per_atom_of_its_element": {"Sr 4d": 0.57, "Au 5d": 0.052, "Zn 3d": 0.005}}, "ground_state": {"method": "r²SCAN", "program": "our DFT code", "energy_above_hull_meV_per_atom": 78, "magnetic_order": "none"}, "notes_on_the_results": {"notes": ["Within 1.5 eV of the Fermi level the density of states, per eV and atom and averaged over about 0.1 eV, is highest (0.47) at −0.45 eV. Within 1.5 eV of the Fermi level it is lowest (0.27) at −1.35 eV.", "The rest of the states lies in shells that aren't named, such as most elements' outer s, or in no orbital, as between the atoms. At the Fermi level it is so large that the named shells are a poor description. Most metals' empty p shells aren't projected on, so their neighbours' counts and shares take in part of that weight."]}, "run_times": {"this_property": ["Our DFT code, r²SCAN single point with density of states, 2 runs (14 atoms, 9×9×9 k-mesh, 16×16×16 k-mesh for the density of states): 3.3 to 4.3 min each on 16 vCPUs (Intel Xeon).", "Of these, the runs added for the analysis of the shells (methods run: r²SCAN) used 69 vCPU-minutes.", "Of these, the runs added for the analysis of the Fermi level (methods run: r²SCAN) used 53 vCPU-minutes.", "A calculation may also rest on runs that weren't added for it."]}}